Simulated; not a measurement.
{"formula": "C7H7AgO3S", "space_group": "P2_1/c", "property": "point defect", "of": {"defect": "C vacancy", "site": ["C", "4e", 0.3543, 0.6283, 0.8531]}, "method": {"name": "r²SCAN+rVV10 supercell at one k-point, searched from several starting structures in PBEsol, corrected for its size, and set against HSE06's band edges", "program": "VASP 6.6.1, with our DFT code for the band edges and the permittivity, and pydefect 0.10.1 for the correction"}, "notes": ["Only the nearest neighbours are listed, so longer bonds may be left out.", "The remaining notes are on the crystal's structure and ground state.", "r²SCAN+rVV10 puts Cu's and Ag's filled d levels too high, so such a compound's gap is typically 0.6 to 1.1 eV too narrow, and can close."], "caution": "Some of these results are doubtful; see the notes after them.", "values": {"stable_charges": null, "transition_levels": null, "formation_energy_with_fermi_level_at_valence_band_top_eV": null, "formation_energy_with_fermi_level_in_mid_gap_eV": null}, "structure": {"cell": {"a": 15.261, "b": 5.862, "c": 8.46, "beta": 94.48}, "sites": [["Ag", "4e", 0.0354, 0.1243, 0.2983], ["H", "4e", 0.1639, 0.0837, 0.59], ["H", "4e", 0.2794, 0.5627, 0.3169], ["H", "4e", 0.2911, 0.1701, 0.0609], ["H", "4e", 0.4073, 0.6874, 0.785], ["H", "4e", 0.4255, 0.1736, 0.7778], ["H", "4e", 0.4384, 0.117, 0.9828], ["H", "4e", 0.4966, 0.1546, 0.4018], ["C", "4e", 0.2145, 0.6926, 0.956], ["C", "4e", 0.217, 0.0236, 0.5233], ["C", "4e", 0.283, 0.7299, 0.3712], ["C", "4e", 0.2894, 0.1623, 0.5064], ["C", "4e", 0.3543, 0.6283, 0.8531], ["C", "4e", 0.3585, 0.09, 0.4199], ["C", "4e", 0.434, 0.2461, 0.3951], ["O", "4e", 0.0456, 0.7154, 0.9791], ["O", "4e", 0.1154, 0.0193, 0.8388], ["O", "4e", 0.1385, 0.5081, 0.6283], ["S", "4e", 0.1226, 0.6304, 0.4782]], "relaxed_in": "r²SCAN+rVV10", "starting_structure": "a measured one from the Crystallography Open Database"}, "ground_state": {"method": "r²SCAN+rVV10", "program": "our DFT code", "energy_above_hull_meV_per_atom": 230, "magnetic_order": "none"}, "notes_on_the_results": {"notes": ["Charges from +2 to −2 were calculated, in a supercell of 152 atoms whose images lie 10.3 Å apart. There, at one mean-value k-point, away from Γ, VASP relaxed ten defect structures with PBEsol, and then, with r²SCAN+rVV10, the best at each charge that the defect held. A relaxation stops, often at its first step in the second functional, once it is predicted to gain under 4 meV more in the first or 8 meV in the second, and that gain is counted. One that runs out of steps may have up to 50 meV left. The size correction (after Kumagai and Oba) uses a static permittivity of 4.0 to 4.9 by axis. Of two sites it is on the one that is lowest at a charge of 0, by 0.35 eV in PBEsol. Its other charges were started only there, and on another site its levels may differ. Of the seven sites that C has, only three were calculated.", "The band edges are HSE06's, by our DFT code, 4.7 eV apart. Aligned by the mean electrostatic potential, HSE06's valence-band top lies 0.88 eV below r²SCAN+rVV10's, and its conduction-band bottom 0.53 eV above r²SCAN+rVV10's, whose gap is 3.32 eV with the supercell's settings. Unless it is said below, a deep level stays put while those edges move, so its depth changes by that edge's shift.", "The defect's levels aren't settled, since at a charge of −2 a run didn't finish or didn't settle.", "The study goes on without counting those runs of the defect, so none of the numbers below is settled. That leaves no calculated state at a charge of −2, though one there may be stable. It may lie far lower, so any formation energy below may be far too high, and any charge beyond those that were calculated is a guess. As the Fermi level rises through the gap, the defect's charge goes from 0 to −1. (0/−1) lies 4.48 eV above the valence-band top and 0.25 eV below the conduction-band bottom.", "At a charge of 0, one H atom nearby moves 2.1 Å, into the empty site, and then has 1 C at 1.10 Å, while 3 other H atoms move 1.1 to 1.2 Å towards the site, and 3 atoms have between them formed 1 C–H bond of 1.10 Å and 1 C–C bond of 1.51 Å. At a charge of −1, with one unpaired electron and 53% of the atoms' spin on three C, one H atom nearby moves 2.0 Å, into the empty site, and then has 1 C at 1.11 Å, while 3 other H atoms move 1.1 to 1.2 Å towards the site, and 3 atoms have between them formed 1 C–H bond of 1.11 Å and 1 C–C bond of 1.52 Å.", "Formation energy, not settled: 0.73 eV with the Fermi level in mid-gap (0.73 eV at the valence-band top and 0.48 eV at the conduction-band bottom), with a chemical potential, counted from the element at 0 K, of 0.00 eV for C, in equilibrium with elemental C and solid CH₄ from the Materials Project. By these energies the crystal can't form from H₂ and O₂ at 1000 K and 1 bar (−0.71 eV for H and −1.10 eV for O), so, of the growths that its competing phases allow, the one that needs the least of those gases is taken, whether or not it is the best. These energies put the crystal 230 meV per atom above its competing phases of other formulas, so it is taken as level with them, which narrows the chemical potentials' range or fixes them.", "At a charge of −1 the defect can capture a hole from the valence-band top, which frees 4.48 eV. Its luminescence isn't settled, since its levels aren't, so these numbers are only for information. The atoms then move, by 3.3 amu^½ Å in mass-weighted distance, and give 0.49 eV to phonons, so the emission peaks at 3.98 eV. Of that relaxation, 0.16 eV is the correction for the cell's size, mostly for the ions' polarisation beyond it. The motion and its forces are only those within the cell. By the forces that set off that motion, the phonons' mean energy is 114 meV, and so the Huang–Rhys factor is 4.3. That makes the band 0.56 eV wide at half its height in the cold, and 0.57 eV at 300 K. The two states' parabolas cross 8.0 eV up, which is the classical barrier to capture without light. Any error in HSE06's gap passes into these energies.", "At a charge of −2 at least one starting structure didn't settle, or rearranged the whole cell, and is left out. It didn't settle on every site, so a lower one may have been missed. (0/−1) lies inside r²SCAN+rVV10's own conduction band, and is in the gap only if it really stays put while that edge moves to HSE06's.", "The remaining notes are on the crystal's structure and ground state.", "Its volume ends 5% smaller than in the measured structure from which it began. The calculation leaves out thermal and zero-point expansion."], "on_the_method": {"known_error": "This sort of defect wasn't checked systematically, but donors' levels deeper than 0.1 eV were 0.4 eV from measured ones on average, and anion vacancies' 0.6 eV; formation energies were 0.5 eV off for Schottky and Frenkel pairs, nearly all in halides, and a like calculation of neutral oxygen vacancies was 0.8 eV off."}}, "run_times": {"this_property": ["Our DFT code, r²SCAN single point, 2 runs (76 atoms): 12 s (18 k-points) and 27 s (60 k-points) on 16 vCPUs (AMD EPYC).", "Our DFT code, r²SCAN single point with band energies, 3 runs (76 atoms): from 16 s (18 k-points, bands at 10 k-points) to 20 s (30 k-points, bands at 4 k-points) on 16 vCPUs, summing to 55 s.", "Our DFT code, HSE06 single point with band energies (76 atoms, 8 k-points, bands at 1 k-point): 2.5 min on 32 vCPUs (Intel Xeon).", "Our DFT code, r²SCAN DFPT Γ-point phonons, permittivity and Born charges with their ground state (76 atoms, 18 k-points, further k-points of its own for the field's response): 9.3 min on 16 vCPUs (Intel Xeon).", "pydefect, finite-size charge corrections, 9 runs: 2 to 4 s each on 4 vCPUs, summing to 21 s.", "Its runs, timed or not, include those on the perfect crystal, and any on an element, but not those behind its hull of competing phases."]}}